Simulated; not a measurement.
{"formula": "K2Sn(OH)6", "space_group": "R-3", "property": "infrared spectrum", "method": {"name": "r²SCAN, from the harmonic vibrations at Γ and the Born charges", "program": "dft", "known_error": "In our tests of r²SCAN on 200 measured infrared and Raman lines of 41 crystals, half of the frequencies were within 1.6% and nine in ten within 7%, soft ones worst, but no intensity was compared with a measurement."}, "notes": ["By symmetry, the optical modes are 7Ag + 7Eg, seen in Raman spectra alone; and 7Au + 7Eu, seen in infrared spectra alone.", "Only a few kinds of bond are examined in naming a mode's motion, so it may also stretch others.", "The lines are at their harmonic, transverse frequencies. Stability away from Γ wasn't calculated. Intensities are areas, averaged over directions and for a mole of the formula as it's written. A relative one has the largest as 100, and is null where symmetry forbids the line. Brackets give the direction of the field that is absorbed. Only the main shares of the kinetic energy are given.", "Harmonic stretches of bonds to H lie several per cent above the real ones.", "The values leave out spin–orbit coupling.", "The remaining notes are on the crystal's structure and ground state.", "The gap in r²SCAN is typically 20 to 30% too narrow, by our tests."], "values": {"infrared_active_lines": 14, "strongest_line_cm-1": 3475, "its_intensity_km_per_mol": 3755, "total_intensity_km_per_mol": 9885, "highest_polar_longitudinal_frequency_cm-1": 3566, "lines": [{"frequency_cm-1": 99, "symmetry": "Eg", "relative_intensity": null, "raman_active": true, "kinetic_energy": "K 75%, O 23%"}, {"frequency_cm-1": 108, "symmetry": "Eu (⊥ c)", "relative_intensity": 4, "raman_active": false, "kinetic_energy": "K 65%, O 20%"}, {"frequency_cm-1": 123, "symmetry": "Ag", "relative_intensity": null, "raman_active": true, "kinetic_energy": "K 96%"}, {"frequency_cm-1": 137, "symmetry": "Au (∥ c)", "relative_intensity": 1, "raman_active": false, "kinetic_energy": "K 68%, Sn 25%"}, {"frequency_cm-1": 144, "symmetry": "Ag", "relative_intensity": null, "raman_active": true, "kinetic_energy": "O 93%", "motion": "shifts OH groups"}, {"frequency_cm-1": 180, "symmetry": "Eg", "relative_intensity": null, "raman_active": true, "kinetic_energy": "O 75%, K 24%", "motion": "shifts OH groups"}, {"frequency_cm-1": 203, "symmetry": "Eu (⊥ c)", "relative_intensity": 2, "raman_active": false, "kinetic_energy": "O 88%", "motion": "shifts OH groups"}, {"frequency_cm-1": 239, "symmetry": "Au (∥ c)", "relative_intensity": 11, "raman_active": false, "kinetic_energy": "O 84%", "motion": "shifts OH groups"}, {"frequency_cm-1": 278, "symmetry": "Eu (⊥ c)", "relative_intensity": 10, "raman_active": false, "kinetic_energy": "O 63%, Sn 31%", "motion": "shifts OH groups"}, {"frequency_cm-1": 285, "symmetry": "Ag", "relative_intensity": null, "raman_active": true, "kinetic_energy": "O 95%", "motion": "shifts OH groups"}, {"frequency_cm-1": 305, "symmetry": "Eg", "relative_intensity": null, "raman_active": true, "kinetic_energy": "O 91%", "motion": "shifts OH groups"}, {"frequency_cm-1": 307, "symmetry": "Au (∥ c)", "relative_intensity": 0, "raman_active": false, "kinetic_energy": "O 82%", "motion": "shifts OH groups"}, {"frequency_cm-1": 418, "symmetry": "Eg", "relative_intensity": null, "raman_active": true, "kinetic_energy": "O 97%", "motion": "shifts OH groups"}, {"frequency_cm-1": 475, "symmetry": "Au (∥ c)", "relative_intensity": 9, "raman_active": false, "kinetic_energy": "O 82%, Sn 16%", "motion": "shifts OH groups"}, {"frequency_cm-1": 511, "symmetry": "Eu (⊥ c)", "relative_intensity": 18, "raman_active": false, "kinetic_energy": "O 84%", "motion": "shifts OH groups"}, {"frequency_cm-1": 539, "symmetry": "Ag", "relative_intensity": null, "raman_active": true, "kinetic_energy": "O 96%", "motion": "shifts OH groups"}, {"frequency_cm-1": 726, "symmetry": "Ag", "relative_intensity": null, "raman_active": true, "kinetic_energy": "H 97%", "motion": "turns OH groups"}, {"frequency_cm-1": 761, "symmetry": "Eu (⊥ c)", "relative_intensity": 9, "raman_active": false, "kinetic_energy": "H 97%", "motion": "turns OH groups"}, {"frequency_cm-1": 835, "symmetry": "Eg", "relative_intensity": null, "raman_active": true, "kinetic_energy": "H 95%", "motion": "turns OH groups"}, {"frequency_cm-1": 862, "symmetry": "Au (∥ c)", "relative_intensity": 0, "raman_active": false, "kinetic_energy": "H 93%", "motion": "turns OH groups"}, {"frequency_cm-1": 1005, "symmetry": "Eg", "relative_intensity": null, "raman_active": true, "kinetic_energy": "H 96%", "motion": "turns OH groups"}, {"frequency_cm-1": 1017, "symmetry": "Au (∥ c)", "relative_intensity": 15, "raman_active": false, "kinetic_energy": "H 97%", "motion": "turns OH groups"}, {"frequency_cm-1": 1043, "symmetry": "Eu (⊥ c)", "relative_intensity": 14, "raman_active": false, "kinetic_energy": "H 95%", "motion": "turns OH groups"}, {"frequency_cm-1": 1099, "symmetry": "Ag", "relative_intensity": null, "raman_active": true, "kinetic_energy": "H 96%", "motion": "turns OH groups"}, {"frequency_cm-1": 3454, "symmetry": "Ag", "relative_intensity": null, "raman_active": true, "kinetic_energy": "H 94%", "motion": "stretches O–H"}, {"frequency_cm-1": 3475, "symmetry": "Eu (⊥ c)", "relative_intensity": 100, "raman_active": false, "kinetic_energy": "H 94%", "motion": "stretches O–H"}, {"frequency_cm-1": 3501, "symmetry": "Eg", "relative_intensity": null, "raman_active": true, "kinetic_energy": "H 94%", "motion": "stretches O–H"}, {"frequency_cm-1": 3521, "symmetry": "Au (∥ c)", "relative_intensity": 69, "raman_active": false, "kinetic_energy": "H 94%", "motion": "stretches O–H"}]}, "structure": {"cell": {"a": 6.553, "c": 12.604}, "sites": [["K", "6c", 0, 0, 0.2884], ["Sn", "3a", 0, 0, 0], ["O", "18f", 0.04, 0.4611, 0.7598], ["H", "18f", 0.0043, 0.562, 0.8038]], "relaxed_in": "r²SCAN", "starting_structure": "a measured one from the Crystallography Open Database"}, "ground_state": {"method": "r²SCAN", "program": "dft", "energy_above_hull_meV_per_atom": 0, "magnetic_order": "none"}, "notes_on_the_results": {"notes": ["The Born charges, as means over directions and each element's atoms, are 1.17 for K, 3.68 for Sn, −1.52 for O and 0.52 for H. A line's dipole needn't follow from the mean Born charges, since their principal values run from −2.00 to −1.21 for O and from 0.25 to 0.99 for H."]}, "run_times": {"this_property": ["r²SCAN DFPT Γ-point phonons, permittivity and Born charges with their ground state (15 atoms, 4×4×4 k-mesh, further k-points of its own for the field's response): 17 s on 16 vCPUs (AMD EPYC)."]}}